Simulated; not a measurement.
{"formula": "Ag2HgSnSe3S", "space_group": "Cm", "property": "second-order optical susceptibility", "method": {"name": "r²SCAN perturbation theory to third order, for the electrons at low frequency with the ions held, on the structure from r²SCAN+rVV10", "program": "The DFT code, with our own scripts for the figures over directions", "known_error": "The error of these figures isn't known, since our tests against measurement counted no such run."}, "notes": ["The response has local fields but no excitons, and keeps r²SCAN's own gap, which is about 0.1 eV on its k-mesh, though a mesh can miss the band edges.", "Where a cation has a lone pair, as Pb, Bi and Sn can, r²SCAN can greatly overstate the polar distortion, as it did in PbTiO₃ and Sn₂P₂S₆.", "The values leave out spin–orbit coupling.", "The remaining notes are on the crystal's structure and ground state.", "The ground state's two gaps alone don't show whether spin–orbit coupling has inverted the bands.", "r²SCAN+rVV10 puts Cu's and Ag's filled d levels too high, so such a compound's gap is typically 0.6 to 1.1 eV too narrow, and can close."], "structure": {"cell": {"a": 8.322, "b": 8.426, "c": 7.347, "beta": 124.2}, "sites": [["Ag", "4b", 0, 0.2289, 0], ["Hg", "2a", 0.5324, 0, 0.4838], ["Sn", "2a", 1.0208, 0, 0.4839], ["Se", "2a", 0.6487, 0, 0.2159], ["Se", "4b", 0.1242, 0.2418, 0.7356], ["S", "2a", 0.146, 0, 0.2554]], "relaxed_in": "r²SCAN+rVV10", "starting_structure": "a calculated one from the Open Quantum Materials Database"}, "values": {"powder_d_pm_per_V": null, "largest_d_with_pump_and_harmonic_polarised_alike_pm_per_V": null}, "ground_state": {"method": "r²SCAN+rVV10", "program": "dft", "energy_above_hull_meV_per_atom": 24, "magnetic_order": "none"}, "notes_on_the_results": {"notes": ["This run failed a check, so its figures are only in these notes, as calculated, and aren't given as values. In r²SCAN+rVV10 the gap is only 0.12 eV, which is too small for us to rely on a response of third order. In r²SCAN+rVV10 the least direct gap is only 0.12 eV, which is too small for us to rely on a response of third order.", "d = χ⁽²⁾/2 in pm/V, with x along a, y along b and z normal to both: d₁₂ = +3217, d₃₃ = −856, d₁₁ = +708, d₁₃ = −495, d₃₁ = +223, d₃₂ = −136, and symmetry gives the rest.", "Kurtz and Perry's root mean square over orientations, as for a powder, is 2173 pm/V. With the pump and its harmonic polarised alike, d reaches 3859 pm/V, at θ = 90° from z and φ = 127° from x.", "The electrons' refractive index at low frequency is 3.238 for light polarised at θ = 44° from z and φ = 180° from x; 3.395 at θ = 46° from z and φ = 0° from x; 3.594 along b (x lies along a, and z is normal to a and b). Miller's ratio, the powder's d over the cube of the mean susceptibility of 10.6, is 1.802 pm/V. The run bounds its own numerical error at 12.9 pm/V in an entry of d."]}, "run_times": {"this_property": ["r²SCAN DFPT Raman tensors and χ⁽²⁾ with their ground state (8 atoms, 48 k-points, 448-point k-mesh for the density and further k-points of its own for the field's response): 33 min on 16 vCPUs (AMD EPYC)."]}}